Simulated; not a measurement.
{"formula": "CuTa2O6", "space_group": "Pmmm", "property": "orbital make-up of the electronic states", "method": {"name": "r²SCAN+U (U = 3 eV on Cu), with Löwdin's projections of the states", "program": "our DFT code", "known_error": "In our tests on eleven compounds of Cr to Ni, VASP's U, which acts on other orbitals than our DFT code's, gave the d states 1 to 9 points more of the valence edge, in one made the lowest empty state another band's, and moved the d states' centre up by up to 0.4 eV and the anion's p down by up to 0.6 in the five where those were compared, while another choice of orbitals often changes a share by 10 to 60% of itself."}, "notes": ["Our DFT code projects the states on free atoms' orbitals, made orthogonal by Löwdin's method, and our own script averages over energy, so counts and shares are approximate.", "A shell's centre is the mean energy of the middle 80% of its filled states, over all its element's atoms, and its marks are the means around their 10% and 90% points. Its count includes its share of the bonds, so a formally empty shell has one too.", "What a shell has below the lowest energy that is counted, as in the 2s bands of N, O and F, is left out, so its count can be short.", "Energies are from the valence-band top, and states are counted down to −12 eV. A shell may have gaps between its marks, so its centre is a mean and needn't be a level. Weight in a distant band can pull a mark far out, and the centre too.", "The U lowers the filled states of the shell that it acts on and raises the empty ones, so these figures depend on its size.", "The shares of the highest filled and the lowest empty state are means over any states that are degenerate with them. Those within 0.3 eV can differ, since a flatter band nearby can outweigh that state.", "The rest of the states lies in shells that aren't named, such as most elements' outer s, or in no orbital, as between the atoms. Most metals' empty p shells aren't projected on, so their neighbours' counts and shares take in part of that weight.", "These states are calculated without spin–orbit coupling, which would split Ta 5d.", "The remaining notes are on the crystal's structure and ground state.", "In our tests on ten oxides and oxychlorides of divalent Cu, the gap in r²SCAN with a U missed measured ones by 0.4 eV on average, and was from 1.0 too narrow to 0.4 too wide.", "r²SCAN+U can choose the wrong magnetic order, or give one to a crystal that really has none."], "caution": "The crystal's structure or ground state is in some doubt; see the notes after the results.", "values": {"filled_shells": {"Cu 3d": {"electrons_per_atom": 9.2, "centre_eV": -3.42, "lower_mark_eV": -5.5, "upper_mark_eV": -1.5}, "Ta 5d": {"electrons_per_atom": 2.3, "centre_eV": -4.05, "lower_mark_eV": -5.8, "upper_mark_eV": -1.7}, "O 2p": {"electrons_per_atom": 4.9, "centre_eV": -2.76, "lower_mark_eV": -5.4, "upper_mark_eV": -0.7}}, "shares_within_0.3_eV_of_the_valence_band_top_percent": {"O 2p": 78, "Cu 3d": 16, "Ta 5d": 3, "the rest": 3}, "shares_within_0.3_eV_of_the_conduction_band_bottom_percent": {"Cu 3d": 60, "Ta 5d": 19, "O 2p": 19, "the rest": 3}, "shares_of_the_highest_filled_state_percent": {"O 2p": 78, "Cu 3d": 17, "Ta 5d": 3, "the rest": 2}, "shares_of_the_lowest_empty_state_percent": {"Cu 3d": 60, "Ta 5d": 27, "O 2p": 10, "the rest": 3}}, "structure": {"cell": {"a": 7.489, "b": 7.522, "c": 7.554}, "sites": [["Cu", "1a", 0, 0, 0], ["Cu", "1b", 0.5, 0, 0], ["Cu", "1c", 0, 0, 0.5], ["Cu", "1f", 0.5, 0.5, 0], ["Ta", "8A", 0.2521, 0.255, 0.2536], ["O", "4u", 0, 0.1879, 0.1826], ["O", "4v", 0.5, 0.2875, 0.3095], ["O", "4w", 0.3109, 0, 0.1831], ["O", "4x", 0.1952, 0.5, 0.2928], ["O", "4y", 0.3127, 0.3155, 0], ["O", "4z", 0.1879, 0.1815, 0.5]], "relaxed_in": "r²SCAN+U (U = 3 eV on Cu)", "starting_structure": "a calculated one from the Open Quantum Materials Database"}, "ground_state": {"method": "r²SCAN+U", "program": "our DFT code", "energy_above_hull_meV_per_atom": 0, "magnetic_order": "ferrimagnetic", "kind_of_order_is_decided_in_this_method": false}, "notes_on_the_results": {"notes": ["The remaining notes are on the crystal's structure and ground state.", "The magnetic order is undecided, since the lowest states are too close to rank with confidence. Its opposed Cu moments are equal, as in an antiferromagnet, and it counts as ferrimagnetic only because no symmetry relates their sites.", "The electrons with a U may settle in several states, and this is the lowest that a search found in this cell."]}, "run_times": {"this_property": ["Our DFT code, r²SCAN+U single point with density of states (36 atoms, 4×4×4 k-mesh, 8×8×8 k-mesh for the density of states, spin-polarised): 4.2 min on 16 vCPUs (AMD EPYC)."]}}